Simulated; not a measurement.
{"formula": "U3Co2Ge7", "space_group": "Cmmm", "property": "electric field gradients and quadrupole couplings", "method": {"name": "r²SCAN", "program": "dft", "known_error": "In our tests on 74 crystals, none a known magnet or with a U, 83 quadrupole couplings lay typically 10% from the measured ones, but small ones can be far off, and in four salts with nearly degenerate d orbitals Fe's Mössbauer splittings were mostly 1.6 to 3 times too large."}, "notes": ["The gradients are for atoms at rest. Vzz is the tensor's principal value of largest size. A coupling is the size of eQVzz/h, for the isotope's tabulated quadrupole moment Q (Stone, IAEA, INDC(NDS)-0833, 2021). A site's number counts its element's sites in the structure's order.", "Spin–orbit coupling is left out, which can move the gradients at and beside U. In our tests it moved some heavy elements' by next to nothing, and Bi's in Bi₂Se₃ by over half.", "The gradients are those of the magnetic state, whose order, uneven filling of the orbitals or slight distortion can give a site a gradient or an asymmetry that the structure's symmetry forbids. Where it makes a site's atoms differ, the largest is given. An NQR line leaves out the hyperfine field of that order, which would split it.", "The remaining notes are on the crystal's structure and ground state.", "A partly filled 5f shell has several states in r²SCAN, and a calculation can end in one that is up to 0.1 eV per atom above the lowest, with another gap and another ranking of the magnetic orders. In our tests, r²SCAN's volumes for metals with moments on uranium ran from 4% too small to 7% too large.", "DFT can miss strong correlation in the 5f bands of uranium, so the real states at the Fermi level may be quite different.", "r²SCAN can give a metal moments that are too large, or that the real one lacks, and can choose the wrong order."], "caution": "Some of these results are doubtful; see the notes after them.", "values": {"sites": {"U1": {"Vzz_1e21_V_per_m2": null}, "U2": {"Vzz_1e21_V_per_m2": null}, "Co": {"Vzz_1e21_V_per_m2": -1.37, "asymmetry": 0.97, "Vzz_axis": "along b (towards a neighbouring Ge)", "isotope": "59Co", "quadrupole_coupling_size_MHz": 13.9, "highest_NQR_line_MHz": 2.68}, "Ge1": {"Vzz_1e21_V_per_m2": 16.6, "asymmetry": 0.12, "isotope": "73Ge", "quadrupole_coupling_size_MHz": 78.8, "highest_NQR_line_MHz": 13.1}, "Ge2": {"Vzz_1e21_V_per_m2": 8.74, "asymmetry": 0.4, "isotope": "73Ge", "quadrupole_coupling_size_MHz": 41.4, "highest_NQR_line_MHz": 6.81}, "Ge3": {"Vzz_1e21_V_per_m2": 17.0, "asymmetry": 0.04, "isotope": "73Ge", "quadrupole_coupling_size_MHz": 80.6, "highest_NQR_line_MHz": 13.4}, "Ge4": {"Vzz_1e21_V_per_m2": 15.1, "asymmetry": 0.07, "isotope": "73Ge", "quadrupole_coupling_size_MHz": 71.8, "highest_NQR_line_MHz": 12.0}}}, "structure": {"cell": {"a": 4.115, "b": 25.443, "c": 4.163}, "sites": [["U", "2a", 0, 0, 0], ["U", "4j", 0, 0.3165, 0.5], ["Co", "4i", 0, 0.129, 0], ["Ge", "2c", 0.5, 0, 0.5], ["Ge", "4i", 0, 0.2196, 0], ["Ge", "4i", 0, 0.4125, 0], ["Ge", "4j", 0, 0.0883, 0.5]], "relaxed_in": "r²SCAN", "starting_structure": "a calculated one from the Materials Project"}, "ground_state": {"method": "r²SCAN", "program": "dft", "energy_above_hull_meV_per_atom": 0, "magnetic_order": "antiferromagnetic"}, "notes_on_the_results": {"notes": ["In 10²¹ V/m², Vzz comes out as +14.4 (asymmetry 0.07) at U1 and +4.89 (asymmetry 0.95) at U2. That isn't given as a value, since the f shell may be partly filled, and this calculation can't be relied on for which of its orbitals are filled.", "By Löwdin's projections, Co's d orbitals hold 8.00 electrons, and dxy + dx²−y² − (dxz + dyz)/2 − dz² is −0.06, with z along the axis of Vzz. These counts move charge from anions to cations, so they compare only between sites with like neighbours, and to about 0.03 electron. A positive imbalance makes Vzz more positive, but uneven p orbitals, which aren't counted, often outweigh it.", "At Ge1, Ge2, Ge3 and Ge4, a coarser mesh of k-points may change the gradient by up to a quarter, or by 0.04 × 10²¹ V/m² where it is small.", "Where the asymmetry is near 1, Vzz's sign and axis say little.", "The remaining notes are on the crystal's structure and ground state.", "The ground state's moments on uranium are the spins alone, without the orbital moments that spin–orbit coupling brings. The real moments on uranium, and their order, may be quite different, and in many such metals they vanish.", "In its magnetic order, a distortion strains the crystal by up to 0.4% and shifts atoms by up to 0.04 Å, which is averaged out in the structure that is given."]}, "run_times": {"this_property": ["r²SCAN single point with electric field gradients, 2 runs (24 atoms, spin-polarised): 10 min (225 k-points) and 17 min (480 k-points) on 16 vCPUs (AMD EPYC).", "r²SCAN single point (24 atoms, 225 k-points, spin-polarised): 11 min on 16 vCPUs (AMD EPYC).", "Together these used 10 vCPU-hours."]}}